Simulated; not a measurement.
{"formula": "Sr3CrN3", "space_group": "P6_3/m", "property": "Raman spectrum", "method": {"name": "harmonic modes at Γ, from force constants by perturbation theory in r²SCAN", "program": "The DFT code, with our own scripts for the modes and their symmetries", "known_error": "In our tests on 8 metals, half of 23 measured Raman lines were met within 2.1%, but three were 13 to 15% off."}, "notes": ["Only a few kinds of bond are examined in naming a mode's motion, so it may also stretch others.", "The lines' areas aren't calculated.", "The k-points can move a metal's low modes far: in our tests a denser mesh raised one by half in one metal, and made a large imaginary one real in another."], "caution": "Some of these results are doubtful; see the notes after them.", "structure": {"cell": {"a": 7.787, "c": 5.211}, "sites": [["Sr", "6h", 0.3569, 0.0832, 0.25], ["Cr", "2c", "1/3", "2/3", 0.25], ["N", "6h", 0.1224, 0.684, 0.25]], "relaxed_in": "r²SCAN", "starting_structure": "a calculated one from the Materials Project"}, "values": {"lines_allowed_by_symmetry": 11, "strongest_line_cm-1": null, "strongest_line_percent_of_area": null, "strongest_line_efficiency_1e-9_per_cm_per_sr": null, "total_efficiency_1e-9_per_cm_per_sr": null, "lines": [{"frequency_cm-1": 98, "symmetry": "E2g", "kinetic_energy_and_motion": "Sr 100%"}, {"frequency_cm-1": 113, "symmetry": "Ag", "kinetic_energy_and_motion": "Sr 98%"}, {"frequency_cm-1": 115, "symmetry": "E1g", "kinetic_energy_and_motion": "Sr 97%"}, {"frequency_cm-1": 135, "symmetry": "E2g", "kinetic_energy_and_motion": "Sr 77%"}, {"frequency_cm-1": 149, "symmetry": "Ag", "kinetic_energy_and_motion": "Sr 100%"}, {"frequency_cm-1": 197, "symmetry": "E2g", "kinetic_energy_and_motion": "Cr 44%, N 34%, Sr 23%; shifts CrN₃ groups"}, {"frequency_cm-1": 259, "symmetry": "Ag", "kinetic_energy_and_motion": "N 98%; turns CrN₃ groups"}, {"frequency_cm-1": 270, "symmetry": "E1g", "kinetic_energy_and_motion": "N 97%; turns CrN₃ groups"}, {"frequency_cm-1": 406, "symmetry": "E2g", "kinetic_energy_and_motion": "N 91%; bends CrN₃ groups"}, {"frequency_cm-1": 810, "symmetry": "Ag", "kinetic_energy_and_motion": "N 100%; stretches Cr–N symmetrically"}, {"frequency_cm-1": 847, "symmetry": "E2g", "kinetic_energy_and_motion": "N 66%, Cr 34%; stretches Cr–N antisymmetrically"}], "optical_modes_by_where_symmetry_allows_them": {"Raman": "4Ag + 2E1g + 5E2g", "infrared": "2Au + 4E1u", "neither Raman nor infrared": "3Bg + 4Bu + 2E2u"}}, "ground_state": {"method": "r²SCAN", "program": "dft", "energy_above_hull_meV_per_atom": 0, "magnetic_order": "none"}, "notes_on_the_results": {"notes": ["In r²SCAN the crystal has no gap, so any laser would be in resonance.", "A separate calculation of its harmonic spectrum, by frozen waves, found no imaginary mode at its own wavevectors.", "The remaining notes are on the crystal's structure and ground state.", "The ground state's bands, in r²SCAN, touch or overlap only slightly, and that functional can close a real gap."]}, "run_times": {"this_property": ["r²SCAN DFPT Γ-point phonons with their ground state (14 atoms, 490 k-points): 26 min on 16 vCPUs (Intel Xeon)."]}}